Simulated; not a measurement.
{"formula": "Y4Pd3Al16", "space_group": "P4/mmm", "property": "plasma frequency and Fermi velocity", "method": {"name": "r²SCAN", "program": "The DFT code and BoltzTraP2 26.3.1", "known_error": "In our tests on 28 metals, its plasma frequencies missed the measured ones by 13% in the median and were mostly too high, most of all in the magnets Fe and FeSn, at 1.7 and 2.6 times the measured."}, "notes": ["BoltzTraP2 interpolated the bands from 147 irreducible k-points. The sums over the Fermi surface are at 300 K, without spin–orbit coupling. The plasma frequency is Drude's, unscreened. All electrons are taken to have one mean free path λ, which isn't calculated. Correlations that make electrons heavier are left out."], "values": {"plasma_frequency_eV": 2.97, "rms_fermi_velocity_1e5_m_per_s": 5.46, "resistivity_times_mean_free_path_1e-16_ohm_m2": 33.1, "lowest_plasma_frequency_eV": 1.85, "highest_plasma_frequency_eV": 3.4, "resistivity_times_mean_free_path_along_best_axis_1e-16_ohm_m2": 26.1, "resistivity_times_mean_free_path_along_worst_axis_1e-16_ohm_m2": 71.7}, "structure": {"cell": {"a": 6.153, "c": 11.162}, "sites": [["Y", "4i", 0, 0.5, 0.1887], ["Pd", "1a", 0, 0, 0], ["Pd", "2e", 0, 0.5, 0.5], ["Al", "2g", 0, 0, 0.227], ["Al", "2h", 0.5, 0.5, 0.197], ["Al", "4j", 0.2865, 0.2865, 0], ["Al", "8r", 0.2549, 0.2549, 0.3771]], "relaxed_in": "r²SCAN", "starting_structure": "a calculated one from the Alexandria database"}, "ground_state": {"method": "r²SCAN", "program": "dft", "energy_above_hull_meV_per_atom": 23, "magnetic_order": "none"}, "notes_on_the_results": {"notes": ["The plasma frequency is 3.40 eV in the ab plane and 1.85 along c, with a root mean square of 2.97. On their own k-mesh, these sums have 0.21 states per eV and atom at the Fermi level.", "The resistivity times λ is 26.1 × 10⁻¹⁶ Ω m² in the ab plane and 71.7 along c, with a harmonic mean of 33.1."]}, "run_times": {"this_property": ["r²SCAN single point with band energies, 5 runs (23 atoms, 100 k-points): from 10 s (bands at 30 k-points) to 30 s (bands at 320 k-points) on 16 vCPUs (AMD EPYC), summing to 94 s.", "BoltzTraP2, band interpolation and Boltzmann transport, 3 runs (23 atoms): from 3 s (7 bands, 60 irreducible k-points) to 4 s (8 bands, 147 irreducible k-points) on 4 vCPUs (Intel Xeon), summing to 11 s.", "Together these used 26 vCPU-minutes."]}}